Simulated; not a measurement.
{"formula": "Mg3Cd", "space_group": "P6_3/mmc", "property": "sound speeds, the Debye temperature, and rough estimates of the thermal conductivity", "method": {"name": "Christoffel's equation for sound, starting from the crystal as relaxed in optB86b-vdW", "program": "VASP 6.6.1", "run_in": "optB86b-vdW", "by_quantity": ["Debye temperature, longitudinal speed of sound, transverse speed of sound: optB86b-vdW, from the elastic constants"], "in_general": "The elastic constants, from strained cells in the ground state's own method, give the speeds and the Debye temperature. Cahill's model gives the conductivity of a glass, and Slack's formula a rough one for the crystal, with no scattering calculated and the anharmonicity guessed from Poisson's ratio. In our test on 51 measured crystals, with r²SCAN's elastic constants, Slack's was typically off by a factor of 2.6, either way. The ground state's own program gives the stresses. Our own scripts fit the elastic constants to them, and apply the published formulas."}, "values": {"longitudinal_sound_speed_of_a_polycrystal_in_km/s": 4.4, "shear_sound_speed_of_a_polycrystal_in_km/s": 2.4, "Debye_mean_of_the_sound_speeds_in_km/s": 2.68, "highest_sound_speed_in_any_direction_in_km/s": 4.41, "lowest_sound_speed_in_any_direction_in_km/s": 2.3, "acoustic_impedance_of_a_polycrystal_in_MRayl": 15.8, "Debye_temperature_from_the_elastic_constants_in_K": 287, "least_lattice_thermal_conductivity_at_300_K_by_Cahill's_model_in_W/(m_K)": 0.62, "lattice_thermal_conductivity_at_300_K_by_Slack's_formula_in_W/(m_K)": null}, "structure": {"cell": {"a": 6.259, "c": 5.063}, "sites": [["Mg", "6h", 0.8321, 0.6642, 0.25], ["Cd", "2c", "1/3", "2/3", 0.25]], "relaxed_in": "optB86b-vdW", "starting_structure": "a calculated one from the Materials Project"}, "notes_on_the_results": {"notes": ["Sound, from the elastic constants by VASP's optB86b-vdW: in a polycrystal 4.40 km/s lengthwise and 2.40 in shear, from a bulk modulus of 41.7 GPa, a shear modulus of 20.7 GPa and a density of 3.58 g/cm³. Its acoustic impedance is 15.8 MRayl.", "The three waves' speeds in km/s are 4.41, 2.45 and 2.30 along a; 4.39, 2.45 and 2.45 along c. Over all directions they range from 2.30 to 4.41.", "Debye temperature: 287 K, from a mean speed of 2.68 km/s, which is over the single crystal's directions and weights the slowest waves most.", "Cahill's model gives 0.62 W/(m K) at 300 K for the conductivity that its lattice would have as a glass, which is roughly the least that it could have.", "In optB86b-vdW it is a metal, whose electrons carry and scatter heat, so Slack's estimate is left out."]}, "run_times": {"this_calculation": ["The learned potential PET-OMat, finite-difference Hessian to precondition DFT's relaxation, 4 runs (8 atoms): 9 to 10 s each on 4 vCPUs (AMD EPYC), summing to 39 s.", "VASP, optB86b-vdW relaxation in a fixed cell for the elastic constants, 4 runs (8 atoms, 1,694 k-points): from 4.1 min (2 steps) to 24 min (3 steps) on 16 vCPUs, summing to 56 min.", "Together these used 15 vCPU-hours."]}}